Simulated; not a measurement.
{"formula": "C15H10F5NO", "space_group": "Cc", "property": "spin–orbit splittings at the band edges", "method": {"name": "r²SCAN with spin–orbit coupling", "program": "dft", "known_error": "In our tests on 11 semiconductors with no atom heavier than tellurium, r²SCAN's split-off energies were typically 5% under the measured ones (in Carrier and Wei, arXiv:cond-mat/0403409), while its gaps are usually too narrow, and its spin splittings have had only one test against measurement (Sakano et al., arXiv:1205.3005)."}, "notes": ["The bands, and so the gap, were made self-consistent with spin–orbit coupling, with no atom moved.", "Coordinates of k are in the reciprocal axes of the conventional cell.", "The remaining notes are on the crystal's structure and ground state.", "In a crystal of molecules, the gap in r²SCAN+rVV10 was typically 35 to 45% narrower than by G₀W₀ in our tests."], "structure": {"cell": {"a": 12.791, "b": 10.776, "c": 9.611, "beta": 105.52}, "sites": [["C", "4a", 0, 0.0175, 0], ["C", "4a", 0.0754, 0.2962, 0.0525], ["C", "4a", 0.1766, 0.2236, 0.0598], ["C", "4a", 0.1739, 0.1066, 0.9956], ["C", "4a", 0.2084, 0.4296, 0.8137], ["C", "4a", 0.2226, 0.3156, 0.7539], ["C", "4a", 0.278, 0.2731, 0.1281], ["C", "4a", 0.2686, 0.0422, 0.993], ["C", "4a", 0.2624, 0.0783, 0.4139], ["C", "4a", 0.2983, 0.4945, 0.8925], ["C", "4a", 0.3259, 0.2677, 0.7726], ["C", "4a", 0.3728, 0.2091, 0.1322], ["C", "4a", 0.368, 0.0949, 0.0638], ["C", "4a", 0.4028, 0.4498, 0.9099], ["C", "4a", 0.4144, 0.3354, 0.8495], ["H", "4a", 0.0395, 0.2696, 0.1392], ["H", "4a", 0.0141, 0.2807, 0.9505], ["H", "4a", 0.0587, 0.0196, 0.8237], ["H", "4a", 0.0935, 0.3952, 0.0628], ["H", "4a", 0.2104, 0.1452, 0.4487], ["H", "4a", 0.2282, 0.0653, 0.2977], ["H", "4a", 0.2823, 0.3648, 0.1759], ["H", "4a", 0.3427, 0.1189, 0.4305], ["H", "4a", 0.4506, 0.2499, 0.1856], ["H", "4a", 0.442, 0.0456, 0.0643], ["O", "4a", 0.0093, 0.0385, 0.1284], ["N", "4a", 0.0724, 0.0503, 0.9276], ["F", "4a", 0.0125, 0.2153, 0.3705], ["F", "4a", 0.1086, 0.4741, 0.7975], ["F", "4a", 0.1368, 0.2507, 0.6814], ["F", "4a", 0.2824, 0.3969, 0.4509], ["F", "4a", 0.3395, 0.1564, 0.7207]], "relaxed_in": "r²SCAN+rVV10", "starting_structure": "a measured one from the Crystallography Open Database"}, "values": {"r²SCAN_gap_without_the_coupling_eV": 3.86, "r²SCAN_gap_with_the_coupling_eV": 3.86, "valence_top_at": "zone-boundary point k = (1, 0, 0)", "conduction_bottom_at": "Γ", "valence_spin_splitting_meV": 0, "valence_spin_splitting_coefficient_α_eV_Å": "under 0.05", "conduction_spin_splitting_meV": 0, "conduction_spin_splitting_coefficient_α_eV_Å": "under 0.05"}, "ground_state": {"method": "r²SCAN+rVV10", "program": "dft", "energy_above_hull_meV_per_atom": 331, "magnetic_order": "none"}, "notes_on_the_results": {"notes": ["Without the coupling, neither edge is a threefold level that lies clear of the other bands, so no split-off energy is given.", "Spins at the valence edge: the band's two branches lie within 1 meV of each other. Near the zone-boundary point k = (1, 0, 0) they have no splitting that is linear in k, or one with a coefficient under 0.05 eV Å.", "Spins at the conduction edge: the band's two branches lie within 1 meV of each other. Near Γ they have no splitting that is linear in k, or one with a coefficient under 0.05 eV Å.", "The remaining notes are on the crystal's structure and ground state.", "Its volume ends 9% smaller and its cell's b ends 6% shorter than in the measured structure from which it began. The calculation leaves out thermal and zero-point expansion."]}, "run_times": {"this_property": ["r²SCAN single point, 2 runs (64 atoms): 14 s (18 k-points) and 63 s (75 k-points) on 16 vCPUs (Intel Xeon).", "r²SCAN single point with band energies, 2 runs (64 atoms, 18 k-points): 30 s (bands at 19 k-points) and 87 s (bands at 59 k-points) on 16 vCPUs (Intel Xeon).", "r²SCAN+SOC single point with band energies (64 atoms, 18 k-points, with a search for the band edges over many further k-points): 3.2 min on 16 vCPUs (Intel Xeon).", "Together these used 1.7 vCPU-hours."]}}